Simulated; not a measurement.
{"property": "capture of carriers at a defect's level", "host": "silicon", "formula": "Si", "space_group": "Fd-3m", "defect": "Bi on a site of Si next to Sb on a site of Si", "symbol": "Bi_Si–Sb_Si", "level": "(+2/+1)", "series": ["Capture at the levels of Bi_Si–Sb_Si in silicon", "Capture at the (+2/+1) level of Bi_Si in silicon, alone and with a neighbouring defect", "Capture at the (+2/+1) level of Sb_Si in silicon, alone and with a neighbouring defect"], "method": "Every value is calculated by DFT, and not measured, in our plane-wave PAW DFT code. Each is under its method's name: the screened hybrid HSE06; DD-r²SCAN, which is r²SCAN with a share of 1/ε∞ = 0.089 of unscreened exact exchange; the middle-range hybrid HISS; or plain r²SCAN, whose gap is too narrow. The cell has 216 sites, on r²SCAN's lattice, with a shifted 2×2×2 k-mesh and smooth cutoffs centred on 300 eV (HSE06 and HISS) and 330 eV (DD-r²SCAN and r²SCAN). Each charge's start came from a search of many sites, shapes and spins in r²SCAN and HSE06, on an earlier build. HSE06 relaxed those starts. To find two states that a downhill path joins, one charge's structure is then given the other charge and relaxed. Each method relaxed both states at those spins, and followed each along the line through the minima, with closed shells kept unpolarised. Lower electronic states were searched for at both minima's structures, and not at the other points. The points take a looser SCF tolerance than the default, which moved a test's energy by under 0.2 meV. Where the carrier leaves its orbital on the defect, the difference of the two curves is extended as a straight line. Levels have Kumagai and Oba's correction (Phys. Rev. B 89, 195205), and count from that method's own band edges. Cross-sections follow Alkauskas, Yan and Van de Walle (Phys. Rev. B 90, 075202), on each method's anharmonic curves. All take HSE06's electron–phonon coupling with the bands within 26 meV of the edge, uncorrected for the cell's charge, and a point charge's Sommerfeld factor at HSE06's harmonic mean mass. That analysis is by our own code. There is no spin–orbit coupling, dispersion term, vibrational entropy or narrowing of the gap by vibrations.", "lab_check": {"result": "This kind missed most of the marks that were set before it was compared with measurements. Only its levels passed. The figures are HSE06's, mostly for Si, Ge and GaN, and no gate oxide or silicon nitride was checked.", "levels": "Passed in HSE06 and DD-r²SCAN, and missed in the other two. 55 of 57 were found, and missed by 0.13 eV on average (10% of the gap), and by up to 0.67. DD-r²SCAN's missed by 0.13, HISS's by 0.18 and r²SCAN's by 0.28. Differences within a host missed by 0.14 eV, which is 90% of their mean size, though those over 0.2 eV had the right sign in 93% of pairs. The only three in oxides (Ga₂O₃ and ZnO) were all about 0.4 eV too shallow (34 to 71% of their depth). HSE06's gaps of GaN and AlN are 8% too narrow, and the other hybrids' 5 to 16% too wide. Oxides' gaps may be further off.", "relaxation_energies": "Missed. 20 were too large by 0.17 eV on average (53% of the measured mean), as an offset and not a factor, and the other hybrids' were larger still. In GaN about 0.07 eV of that comes from how the measured ones are defined. Changes within a host were good to 28%, and those over 0.1 eV had the right sign in 96% of pairs. Ten phonon energies were 37% too low, largely as they leave out the ions beyond the cell.", "light": "Missed. All 16 energies were too low, by 0.45 eV on average (17%; DD-r²SCAN's missed by 12% and HISS's by 11%) and by up to 1.3 in ZnO, though changes over 0.2 eV within a host all had the right sign. Ten widths in GaN were within 11% on average, but their order was unreliable.", "cross_sections": "Missed badly. 30 of 44 got a value. The 16 that release under three times their relaxation energy were off by a median factor of 10, and by up to 10⁵. The other 14 were off by a median factor of about 6,000, and by up to 10¹⁰ or more, nearly all too low, as were all 7 at attractive centres.", "barriers": "Missed. The cross-sections' own had a value for only 11, which missed by 0.02 eV on average, or as much as their size. Of the 16 classical barriers on the curves, 8 were under 0.1 eV, and the rest were 0.12 to 2.3 eV. So a high barrier or a small cross-section here doesn't show that the real capture is slow."}, "known_error": "A random sample, of 69 levels of 25 defects, was repeated in HSE06 in a cell about twice as large, at one k-point. In gaps over 2 eV the levels moved by 0.3% of the gap on average, the relaxation energies by 1.5% of their mean and the barriers by 5% of theirs. In narrower gaps those were 1.3%, 7% and 27%, the last mostly in a few cases. Cross-sections typically moved under twofold, but at worst by over 10⁵ (in Ge). By the later, fuller set of those repeats, about one in nine distances between the minima, and one in seven Huang–Rhys factors, moved by 10% or more. Searching 26 crossings in all coordinates changed their barriers by about 20% of their mean, and lowered 5 by over 0.1 eV. In a small cell, VASP's HSE06 repeated 172 sums of the two relaxation energies to 0.3% of their mean in the wider gaps, and to 0.5% in the narrower. In one more it ended in another electronic state, and was 55% higher. A barrier that rests on an extended curve is rough. Searching 61 defects again, with three times the random moves, found a lower state at 7 of their 183 stable charges (4%).", "definitions": "Q is the mass-weighted distance along the straight line from the higher charge's minimum (x = 0) to the lower's (x = 1). A charge's relaxation energy is its energy at the other's structure above its own minimum. Its phonon energy is from the cell's curvature along Q about that minimum, and its Huang–Rhys factor counts the phonons in its relaxation. A barrier on the curves is the least classical energy at which the two states meet, with the carrier at its band's edge. Tunnelling or a crossing off the line can make a real activation energy far lower, and a repulsive centre's field adds to it. Marcus's is (released − λ)²/4λ, for the mean relaxation energy λ, where the two are within twofold. A capture is inverted if it releases more than the final charge's relaxation energy. Light's energies are vertical ones, between the level and that band's edge. They're given where they lie in the gap and both charges keep the carrier on the defect, and don't show that it glows. A width is at half height, for a Gaussian. It takes one vibration along the line for all those in the cell, and so is narrower than they would give wherever soft and stiff ones both take part. A cross-section is for direct capture by many phonons alone, into one final structure, and is the coefficient over √(3kT/m), with the density-of-states mass. It leaves out capture through excited or hydrogen-like states, other vibrations, Auger capture and light, so a real one can be far larger. The carrier is taken to be in its band, though many oxides trap holes by themselves. A host's atom between the sites, with an empty site beside it, has sometimes just swung aside by about 1 Å, with its bonds whole. A small v is a vacancy.", "notes_with_values_in_HSE06_unless_they_name_another_method": ["Some of these results are doubtful; see the notes after them."], "band_gap_eV": {"HSE06": 1.14, "DD-r²SCAN": 1.15, "HISS": 1.42, "r²SCAN": 0.77}, "level_above_valence_band_eV": {"HSE06": 0.79, "DD-r²SCAN": 0.73, "HISS": 1.06, "r²SCAN": 0.46}, "distance_between_the_minima_u½Å": {"HSE06": 1.12, "DD-r²SCAN": 1.14, "HISS": 1.25, "r²SCAN": 0.85}, "longest_move_of_an_atom_Å": {"HSE06": 0.08, "DD-r²SCAN": 0.08, "HISS": 0.09, "r²SCAN": 0.06}, "states": [{"charge": 2, "net_spin_μB": 0, "structure_in_HSE06": "One Bi lies on a 4-fold site of Si, with 3 Si at 2.61 Å and 1 Sb at 2.81 Å. One Sb lies on a 4-fold site of Si, with 3 Si at 2.54 Å and 1 Bi at 2.81 Å. Those two atoms are 2.81 Å apart.", "relaxation_energy_eV": {"HSE06": 0.03, "DD-r²SCAN": 0.04, "HISS": 0.04, "r²SCAN": 0.02}, "phonon_energy_meV": {"HSE06": 15, "DD-r²SCAN": 15, "HISS": 15, "r²SCAN": 17}, "Huang_Rhys_factor": {"HSE06": 2.2, "DD-r²SCAN": 2.4, "HISS": 2.7, "r²SCAN": 1.4}}, {"charge": 1, "net_spin_μB": 1, "structure_in_HSE06": "One Bi lies on a 4-fold site of Si, with 3 Si at 2.63 Å and 1 Sb at 2.85 Å. One Sb lies 0.30 Å from a 4-fold site of Si, with 3 Si at 2.53 Å and 1 Bi at 2.85 Å. Those two atoms are 2.85 Å apart.", "relaxation_energy_eV": {"HSE06": 0.03, "DD-r²SCAN": 0.03, "HISS": 0.03, "r²SCAN": 0.02}, "phonon_energy_meV": {"HSE06": 13, "DD-r²SCAN": 14, "HISS": 13, "r²SCAN": 15}, "Huang_Rhys_factor": {"HSE06": 2.0, "DD-r²SCAN": 2.2, "HISS": 2.4, "r²SCAN": 1.3}}], "electron_capture": {"reaction": "Bi_Si–Sb_Si(+2) + e⁻ → Bi_Si–Sb_Si(+1)", "centre": "attractive", "energy_released_eV": {"HSE06": 0.35, "DD-r²SCAN": 0.42, "HISS": 0.36, "r²SCAN": 0.32}, "barrier_on_the_curves_eV": {"HSE06": "not found, as too few points count", "DD-r²SCAN": "not found, as too few points count", "HISS": "not found, as too few points count", "r²SCAN": "not found, as too few points count"}, "Marcus's_barrier_eV": {"HSE06": 0.86, "DD-r²SCAN": 1.11, "HISS": 0.75, "r²SCAN": 0.96}, "emitted_light_eV": {"HSE06": 0.32, "DD-r²SCAN": 0.39, "HISS": 0.33, "r²SCAN": 0.29}, "its_width_at_0_K_eV": {"HSE06": 0.04, "DD-r²SCAN": 0.05, "HISS": 0.04, "r²SCAN": 0.04}, "absorbed_light_that_frees_the_carrier_eV": {"HSE06": 0.38, "DD-r²SCAN": 0.45, "HISS": 0.4, "r²SCAN": 0.34}, "no_cross_section": "The curves give none."}, "hole_capture": {"reaction": "Bi_Si–Sb_Si(+1) + h⁺ → Bi_Si–Sb_Si(+2)", "centre": "repulsive", "energy_released_eV": {"HSE06": 0.79, "DD-r²SCAN": 0.73, "HISS": 1.06, "r²SCAN": 0.46}, "barrier_rests_on_an_extended_curve_in": "HSE06 and HISS", "barrier_on_the_curves_eV": {"HSE06": 1.45, "DD-r²SCAN": 1.31, "HISS": 1.71, "r²SCAN": 0.85}, "Marcus's_barrier_eV": {"HSE06": "over 2.5", "DD-r²SCAN": "over 2.5", "HISS": "over 2.5", "r²SCAN": 2.13}, "emitted_light_eV": {"HSE06": 0.75, "DD-r²SCAN": 0.7, "HISS": 1.02, "r²SCAN": 0.43}, "its_width_at_0_K_eV": {"HSE06": 0.06, "DD-r²SCAN": 0.06, "HISS": 0.06, "r²SCAN": 0.05}, "absorbed_light_that_frees_the_carrier_eV": {"HSE06": 0.81, "DD-r²SCAN": 0.76, "HISS": 1.09, "r²SCAN": 0.48}, "doubts_on_the_cross_section": "In HSE06 the capture releases over three times its relaxation energy, where one vibration gives far too little, and other routes usually take over.", "direct_multiphonon_cross_section_at_300_K_cm²": {"HSE06": "under 1e-24", "DD-r²SCAN": "under 1e-24", "HISS": "under 1e-24", "r²SCAN": "under 1e-24"}, "in_HSE06": {"coupling_eV_per_u½Å": 0.003, "coupling_taken_at": "Bi_Si–Sb_Si(+2)", "Sommerfeld_factor_at_300_K": 0.042}}, "agreement_between_methods": {"the_level_lies": {"in the gap's upper half": "HSE06, DD-r²SCAN, HISS and r²SCAN"}, "the_electron's_capture_is": {"inverted": "HSE06, DD-r²SCAN, HISS and r²SCAN"}, "the_hole's_capture_is": {"inverted": "HSE06, DD-r²SCAN, HISS and r²SCAN"}, "range_of_λ_among_the_hybrids_as_percent_of_its_mean": 16}, "atoms_in_HSE06": {"orbital_that_takes_the_carrier": "By Löwdin's projections at x = 0.5 and one k-point, which can make like atoms differ, it has 10% on Bi1 (mostly s), 9% on Sb1 (mostly p), 7% on Si4 (mostly p), 7% on Si5 (mostly p) and 7% on Si6 (mostly p), and 21% on the half of the atoms that is furthest from the defect.", "bonds_and_near_distances_that_change_most_Å_from_+2_to_+1": ["Bi1–Sb1 2.812 → 2.847", "Si4–Bi1 2.611 → 2.633", "Si6–Bi1 2.611 → 2.633", "Si5–Bi1 2.611 → 2.633", "Si3–Sb1 2.545 → 2.531", "Si2–Sb1 2.545 → 2.531"], "columns": "atom | place at x = 0, in Å from the defect's middle | move to x = 1, in Å | moments at x = 0 and 1, in μB", "nearest_atoms": ["Bi1 | -0.81 0.81 0.81 | 0.02 -0.02 -0.03 | 0.00 0.05", "Sb1 | 0.81 -0.81 -0.81 | 0.04 -0.04 -0.04 | 0.00 0.08", "Si1 | -0.81 -2.20 -2.20 | 0.00 0.00 0.00 | 0.00 0.01", "Si2 | 2.20 0.81 -2.20 | 0.00 0.00 0.00 | 0.00 0.01", "Si3 | 2.20 -2.20 0.81 | 0.00 0.00 0.00 | 0.00 0.01", "Si4 | 0.87 2.22 2.22 | 0.00 0.01 0.01 | 0.00 0.06", "Si5 | -2.22 -0.87 2.22 | -0.01 0.00 0.01 | 0.00 0.06", "Si6 | -2.22 2.22 -0.87 | -0.01 0.01 0.00 | 0.00 0.06"]}, "curves_in_HSE06": {"columns": "x | Q in u½Å | the cell's energy in eV above its own minimum, of Bi_Si–Sb_Si(+2) | of Bi_Si–Sb_Si(+1). Brackets mark a point that the curve leaves out, as one charge's electrons are changing their state there or before it, and a dash one that wasn't obtained.", "points": ["-8.37 | -9.37 | 2.603 | –", "-6.21 | -6.95 | 1.407 | –", "-4.13 | -4.63 | 0.610 | (0.728)", "-2.05 | -2.29 | 0.145 | 0.259", "0.00 | 0.00 | 0.000 | 0.027", "0.25 | 0.28 | 0.002 | 0.015", "0.50 | 0.56 | 0.008 | 0.007", "0.75 | 0.84 | 0.019 | 0.002", "1.00 | 1.12 | 0.033 | 0.000", "3.31 | 3.70 | 0.348 | 0.133", "5.92 | 6.63 | 1.063 | 0.587", "8.68 | 9.72 | 2.167 | 1.396", "11.56 | 12.95 | (3.640) | 2.606"]}, "host_crystal": {"primitive_cell_Å": ["0.0000 2.7221 -2.7221", "-2.7221 -2.7221 0.0000", "0.0000 2.7221 2.7221"], "supercell_matrix": [[-3, -6, -3], [-3, 0, 3], [-3, 0, -3]], "nearest_image_Å": 16.3, "means_over_directions_in_HSE06": {"optical_permittivity": 11.22, "static_permittivity": 11.2}, "masses_of_one_band_and_valley_in_HSE06": {"electron": {"density_of_states": 0.32, "harmonic_mean": 0.26}, "hole": {"density_of_states": 0.57, "harmonic_mean": 0.22}}}, "notes_on_the_results": {"notes_with_values_in_HSE06_unless_they_name_another_method": ["In the search for starts this pair at +2 and +1 lay above its separated parts at every Fermi level, so there it isn't bound, and would last only while they can't move.", "In r²SCAN the carrier's orbital reaches across much of the cell, so its values may depend on the cell's size."]}, "run_times": ["HSE06 relaxation and search for lower electronic states in our DFT code, 3 runs (216 atoms): 26 to 37 s each on one H100.", "HSE06 in our DFT code: both charges' relaxations, the points of both curves, and the searches for lower electronic states (216 atoms): 271 s on one H100.", "HSE06 relaxation of the perfect supercell, and band edges in the primitive cell, in our DFT code (216 atoms): 23 s on one H200.", "HSE06 electron–phonon couplings with the band edges in our DFT code (216 atoms): 231 s on one H100.", "DD-r²SCAN in our DFT code: both charges' relaxations, the points of both curves, and the searches for lower electronic states (216 atoms): 358 s on one H100.", "DD-r²SCAN relaxation of the perfect supercell, and band edges in the primitive cell, in our DFT code (216 atoms): 18 s on one H200.", "HISS in our DFT code: both charges' relaxations, the points of both curves, and the searches for lower electronic states (216 atoms): 301 s on one H100.", "HISS relaxation of the perfect supercell, and band edges in the primitive cell, in our DFT code (216 atoms): 29 s on one H100.", "r²SCAN in our DFT code: both charges' relaxations, the points of both curves, and the searches for lower electronic states (216 atoms): 2,390 s on 32 vCPUs (AMD EPYC 9755).", "r²SCAN relaxation of the perfect supercell, and band edges in the primitive cell, in our DFT code (216 atoms): 31 s on 32 vCPUs (AMD EPYC)."]}